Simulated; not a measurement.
{"formula": "Na3Al(SO4)3", "space_group": "R-3", "property": "relaxed structure and formation energy", "method": {"name": "r²SCAN", "program": "dft", "known_error": "On oxides and halides in our tests, it missed measured formation enthalpies by 0.07 eV per atom and volumes by 1% on average. Its competing phases and elements may have used any of our builds. Put on one zero, their energies agreed within 0.13 meV per atom in nine of ten, but about one magnetic run in fifty ended in another state."}, "notes": ["A learned potential took the relaxation's first steps, and DFT finished it. No distortion of lower symmetry was looked for, except any that an order of spins or orbitals brings, so the crystal may be unstable against one.", "The hull is built from a list of measured and predicted phases of these elements, in the same method. Most of those were relaxed by a learned potential and then loosely by DFT, which in a few left the potential's cell as it was.", "A label such as Al1 counts that element's sites, in the structure's order.", "The formation energy is relative to bcc Na, fcc Al, orthorhombic S₈ and O₂ molecules.", "Our list of phases has no other structure of this formula, so none was compared.", "The gap in r²SCAN is typically 20 to 30% too narrow, by our tests."], "structure": {"cell": {"a": 13.262, "c": 8.943}, "sites": [["Na", "18f", 0.0263, 0.44, 0.3234], ["Al", "3a", 0, 0, 0], ["Al", "3b", 0, 0, 0.5], ["S", "18f", 0.0231, 0.1816, 0.2418], ["O", "18f", 0.0151, 0.8886, 0.616], ["O", "18f", 0.0317, 0.746, 0.7572], ["O", "18f", 0.0321, 0.9012, 0.8854], ["O", "18f", 0.0876, 0.5697, 0.8942]], "relaxed_in": "r²SCAN", "before_relaxation": {"source": "a guess, made by putting other elements into another crystal's structure, and relaxing or resizing it with learned potentials", "space_group": "R-3", "cell": {"a": 13.275, "c": 8.948}, "sites": [["Na", "18f", 0.0283, 0.4408, 0.3254], ["Al", "3a", 0, 0, 0], ["Al", "3b", 0, 0, 0.5], ["S", "18f", 0.0239, 0.1821, 0.2414], ["O", "18f", 0.0131, 0.8877, 0.6163], ["O", "18f", 0.0315, 0.746, 0.7567], ["O", "18f", 0.0315, 0.9007, 0.8855], ["O", "18f", 0.0868, 0.5697, 0.8928]]}}, "values": {"formation_energy_eV_per_atom": -2.004, "energy_above_hull_meV_per_atom": 0, "cohesive_energy_eV_per_atom": 4.62, "band_gap_eV": 6.54, "gap_is_direct": false, "least_direct_gap_eV": 6.58, "density_g_per_cm3": 2.81, "volume_Å3_per_atom": 11.95, "magnetic_order": "none", "dimensions_of_bonding": 3, "is_polar": false, "nearest_neighbours_Å": {"S–O": 1.45, "Al–O": 1.87, "Na–O": 2.3}, "neighbours": {"Na": "7 O at 2.30 to 2.90 Å [1 more O at 3.20 Å]", "Al1 and Al2": "6 O at 1.87 to 1.90 Å [AlO₆ octahedron]", "S": "4 O at 1.45 to 1.51 Å", "O1 and O3": "1 S at 1.49 to 1.51 Å, 1 Al at 1.87 to 1.90 Å (S–O–Al 137 to 144°) and 1 Na at 2.65 to 2.90 Å", "O2": "1 S at 1.47 Å and 3 Na (1 at 2.30, 1 at 2.47 and 1 at 2.62 Å)", "O4": "1 S at 1.45 Å and 2 Na at 2.43 and 2.46 Å"}, "shortest_distances_of_other_pairs_Å": {"Na–S": 3.02, "Na–Na": 3.71, "Na–Al": 3.92}, "lowest_mixture_of_other_formulas": [{"formula": "NaAl(SO4)2", "space_group": "C2/m", "share_of_atoms": 0.632, "formation_energy_eV_per_atom": -2.014, "structure_is_from": "the Materials Project"}, {"formula": "Na2SO4", "space_group": "Fddd", "share_of_atoms": 0.368, "formation_energy_eV_per_atom": -1.969, "structure_is_from": "the Materials Project"}], "energy_above_that_mixture_meV_per_atom": -6}, "notes_on_the_results": {"notes": ["Through its 7 O, Na shares edges with 3 Na and 2 S, and corners with 2 Na, 2 Al and 3 S. Through its 6 O, each Al shares corners with 6 Na and 6 S. Through its 4 O, S shares edges with 2 Na, and corners with 3 Na and 2 Al.", "The relaxed crystal is itself among the listed phases, one built by analogy with a form of Na₃FeS₃O₁₂.", "No moments survive from a start with parallel spins.", "The band gap is indirect, from the zone-boundary point k = (0, 1, 0.5) to Γ. The least direct gap lies at Γ. Here k is in the reciprocal axes of the conventional cell."]}, "run_times": {"relaxation_and_ground_state": ["The learned potential PET-MAD, first guess at the structure, which DFT may not use (38 atoms): 18 s on 4 vCPUs (AMD EPYC).", "r²SCAN single point, 2 runs (38 atoms): 17 s (3×3×3 k-mesh, spin-polarised) and 19 s (5×5×5 k-mesh) on 16 vCPUs (Intel Xeon).", "r²SCAN relaxation (38 atoms, 3×3×3 k-mesh, 5 steps): 13 s on 16 vCPUs (Intel Xeon).", "r²SCAN single point with band energies, 2 runs (38 atoms, 3×3×3 k-mesh): 11 s (bands at 25 k-points) and 21 s (bands at 47 k-points) on 16 vCPUs (Intel Xeon).", "Together these used 23 vCPU-minutes."]}}